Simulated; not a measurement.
{"formula": "Ba3ZnSb2O9", "space_group": "P6_3/mmc", "property": "elastic stiffness", "method": {"name": "r²SCAN, from the stresses under strains of about 1% with the atoms relaxed, at 0 K", "program": "dft", "known_error": "In our tests of r²SCAN on semiconductors and insulators without moments, the bulk modulus was typically 6% from the measured one (167 crystals), and the shear modulus 4%, mostly too high (57)."}, "notes": ["The constants are the independent ones, in Voigt's notation, with x along a and y in the plane of a and b.", "The first three moduli are a polycrystal's, as Hill's means of Reuss's and Voigt's bounds, and they give the sound speeds and the Debye temperature. The hydrostatic bulk modulus is a single crystal's, in the limit of zero pressure. The minimum conductivity is Cahill's estimate of what vibrations alone would carry in the same solid fully disordered, at high temperature, and isn't the crystal's.", "An elastically stable crystal can still have unstable vibrations.", "The values leave out spin–orbit coupling.", "The remaining notes are on the crystal's structure and ground state.", "The gap in r²SCAN is typically 20 to 30% too narrow, by our tests."], "structure": {"cell": {"a": 5.865, "c": 14.493}, "sites": [["Ba", "2b", 0, 0, 0.25], ["Ba", "4f", "1/3", "2/3", 0.088], ["Zn", "2a", 0, 0, 0], ["Sb", "4f", "1/3", "2/3", 0.6516], ["O", "6h", 0.5185, 0.037, 0.25], ["O", "12k", 0.1693, 0.3386, 0.5841]], "relaxed_in": "r²SCAN", "starting_structure": "a measured one from the Crystallography Open Database"}, "values": {"bulk_modulus_GPa": 115, "shear_modulus_GPa": 46.3, "young_modulus_GPa": 123, "poisson_ratio": 0.32, "elastically_stable": true, "elastic_constants_GPa": {"C11": 192, "C12": 85.1, "C13": 61.9, "C33": 235, "C44": 29.7}, "density_g_per_cm3": 6.65, "hydrostatic_bulk_modulus_GPa": 115, "bulk_modulus_bounds_GPa": [115, 115], "shear_modulus_bounds_GPa": [42.7, 49.9], "universal_anisotropy_index": 0.84, "bulk_over_shear_modulus": 2.48, "young_moduli_along_x_y_z_GPa": [149, 149, 207], "linear_compressibilities_along_x_y_z_per_TPa": [3.01, 3.01, 2.67], "longitudinal_sound_speed_km_per_s": 5.16, "transverse_sound_speed_km_per_s": 2.64, "mean_sound_speed_km_per_s": 2.96, "debye_temperature_K": 362, "minimum_lattice_thermal_conductivity_W_per_m_K": 0.98}, "ground_state": {"method": "r²SCAN", "program": "dft", "energy_above_hull_meV_per_atom": 0, "magnetic_order": "none"}, "run_times": {"this_property": ["r²SCAN relaxation in a fixed cell for the elastic constants, 5 runs (30 atoms, 50 k-points): from 9 s (1 step) to 39 s (7 steps) on 16 vCPUs (AMD EPYC), summing to 1.9 min."]}}